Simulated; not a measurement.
{"formula": "CrP3O9", "space_group": "C2/c", "property": "band gap", "method": {"name": "HSE06, without phonons or spin–orbit coupling", "program": "dft", "known_error": "In our tests on 44 magnetic insulators of 3d metals, HSE06 missed the measured gap, mostly an edge of absorption, by 0.7 eV on average, and was usually too wide."}, "notes": ["Whether the gap is direct is judged in the zone of the magnetic cell, which is twice as large as the crystal's primitive cell and folds its bands.", "Excitations within a partly filled d shell can absorb light far below this gap.", "The remaining notes are on the crystal's structure and ground state.", "r²SCAN+U can choose the wrong magnetic order, or give one to a crystal that really has none."], "values": {"band_gap_eV": 5.39, "gap_type": "indirect, but nearly direct", "least_direct_gap_eV": 5.41, "sizes_of_the_largest_moments_within_atomic_spheres_μB": {"Cr": 2.44}}, "structure": {"cell": {"a": 13.074, "b": 6.457, "c": 9.355, "beta": 126.18}, "sites": [["Cr", "4c", 0.25, 0.25, 0], ["P", "4e", 0, 0.4553, 0.25], ["P", "8f", 0.1145, 0.0952, 0.1791], ["O", "4a", 0, 0, 0], ["O", "8f", 0.0571, 0.311, 0.1775], ["O", "8f", 0.1025, 0.4271, 0.9074], ["O", "8f", 0.1403, 0.0288, 0.8314], ["O", "8f", 0.2236, 0.1321, 0.1709]], "relaxed_in": "r²SCAN+U (U = 1 eV on Cr)", "starting_structure": "a calculated one from the Materials Project"}, "ground_state": {"method": "r²SCAN+U", "program": "dft", "energy_above_hull_meV_per_atom": 11, "band_gap_eV": 3.76, "magnetic_order": "antiferromagnetic"}, "notes_on_the_results": {"notes": ["The remaining notes are on the crystal's structure and ground state.", "The crystal lies 11 meV per atom above another structure of this formula, a measured one (COD 2106239) in space group P2_1/c."]}, "run_times": {"this_property": ["HSE06 single point with band energies (52 atoms, 12 k-points, bands at 6 k-points, spin-polarised): 69 s on 32 vCPUs (AMD EPYC)."]}}